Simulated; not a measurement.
{"formula": "Na6AgBr8", "space_group": "Fm-3m", "property": "Bader charges", "method": {"name": "r²SCAN+rVV10, with Bader's analysis of the density", "program": "our DFT code", "known_error": "In our tests on over 100 crystals, our DFT code's and VASP's mean charges of an element differed by 0.01 e in the median, and by about 0.3 e at most, in perchlorates, where our DFT code's match a calculation with all the electrons."}, "notes": ["Sites are numbered by element in the order of the structure's list, and are given only where an element's atoms differ by 0.05 e or more.", "A Bader charge is not an oxidation state: in a salt it's usually smaller, and in an alloy it also counts how the atoms share the space.", "Our own script averages the atoms' charges, and gives any maximum of the density on a bond between two like atoms of a non-metal or metalloid to those atoms.", "Electrons between the atoms, as in an electride, count as an atom's unless the density has a maximum there.", "The remaining notes are on the crystal's structure and ground state.", "Without a U, r²SCAN+rVV10 can turn an insulating oxide or halide with moments into a metal.", "r²SCAN+rVV10 can give a metal moments that are too large, or that the real one lacks, and can choose the wrong order."], "caution": "The crystal's structure or ground state is in some doubt; see the notes after the results.", "values": {"mean_charges_e": {"Na": 0.87, "Ag": 0.66, "Br": -0.74}, "charges_of_unlike_sites_e": {"Br1": -0.87, "Br2": -0.69}, "mean_basin_volumes_Å3": {"Na": 9.4, "Ag": 18.1, "Br": 40.3}}, "structure": {"cell": {"a": 11.696}, "sites": [["Na", "24d", 0, 0.25, 0.25], ["Ag", "4a", 0, 0, 0], ["Br", "8c", 0.25, 0.25, 0.25], ["Br", "24e", 0.2378, 0, 0]], "relaxed_in": "r²SCAN+rVV10", "starting_structure": "a calculated one from the Alexandria database"}, "ground_state": {"method": "r²SCAN+rVV10", "program": "our DFT code", "energy_above_hull_meV_per_atom": 24, "magnetic_order": "ferromagnetic"}, "notes_on_the_results": {"notes": ["The remaining notes are on the crystal's structure and ground state.", "The Ag ions lie on a symmetry axis and, by a rough count from the net moment, may have their d level partly filled. Uniform strains that split it led to no clearly lower state, but no run started from a Jahn–Teller distortion that alternates from ion to ion. So r²SCAN+rVV10 could have missed a gap that needs such a distortion, or an order of the orbitals or charges.", "The ground state's Fermi level lies about 0.2 eV below a gap of about 3.7 eV, with 1 hole between them for every 15 atoms."]}, "run_times": {"this_property": ["Our DFT code, r²SCAN+rVV10 single point with Bader charges (15 atoms, 8×8×8 k-mesh, spin-polarised): 49 s on 16 vCPUs (Intel Xeon)."]}}